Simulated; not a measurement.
{"formula": "Pd14AgZn", "space_group": "Amm2", "property": "Bader charges", "method": {"name": "r²SCAN, with Bader's analysis of the density", "program": "our DFT code", "known_error": "In our tests on over 100 crystals, our DFT code's and VASP's mean charges of an element differed by 0.01 e in the median, and by about 0.3 e at most, in perchlorates, where our DFT code's match a calculation with all the electrons."}, "notes": ["Sites are numbered by element in the order of the structure's list, and are given only where an element's atoms differ by 0.05 e or more.", "A Bader charge is not an oxidation state: in a salt it's usually smaller, and in an alloy it also counts how the atoms share the space.", "Our own script averages the atoms' charges, and gives any maximum of the density on a bond between two like atoms of a non-metal or metalloid to those atoms.", "Electrons between the atoms, as in an electride, count as an atom's unless the density has a maximum there."], "caution": "The crystal's structure or ground state is in some doubt; see the notes after the results.", "values": {"mean_charges_e": {"Pd": -0.05, "Ag": 0.1, "Zn": 0.58}, "charges_of_unlike_sites_e": {"Pd1": 0.0, "Pd2": 0.0, "Pd3": -0.03, "Pd4": -0.06, "Pd5": -0.01, "Pd6": -0.12, "Pd7": -0.06}, "mean_basin_volumes_Å3": {"Pd": 15.3, "Ag": 14.9, "Zn": 11.4}}, "structure": {"cell": {"a": 9.085, "b": 5.521, "c": 9.565}, "sites": [["Pd", "2a", 0, 0, 0], ["Pd", "2a", 0, 0, 0.4994], ["Pd", "4c", 0.2482, 0, 0.6649], ["Pd", "4c", 0.2543, 0, 0.1669], ["Pd", "4d", 0, 0.2493, 0.2498], ["Pd", "4e", 0.5, 0.2486, 0.5799], ["Pd", "8f", 0.2519, 0.2476, 0.4152], ["Ag", "2b", 0.5, 0, 0.8295], ["Zn", "2b", 0.5, 0, 0.3314]], "relaxed_in": "r²SCAN", "starting_structure": "a calculated one from the Alexandria database"}, "ground_state": {"method": "r²SCAN", "program": "our DFT code", "energy_above_hull_meV_per_atom": 27, "magnetic_order": "ferromagnetic", "kind_of_order_is_decided_in_this_method": false}, "notes_on_the_results": {"notes": ["The remaining notes are on the crystal's structure and ground state.", "The magnetic order is undecided, since the lowest states are too close to rank with confidence. DFT often gives a metal weak moments that the real one lacks, so this one's may not be real."]}, "run_times": {"this_property": ["Our DFT code, r²SCAN single point with Bader charges (16 atoms, 960 k-points, spin-polarised): 6.0 min on 16 vCPUs (Intel Xeon)."]}}